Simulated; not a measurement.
{"material": "amorphous Ta₇₆Ba₁₅Ge₉ oxide", "family": "optical oxide films and glasses", "design": {"base": "Ta", "second": "Ge", "second_percent": 9, "third": "Ba", "third_percent": 15, "fourth": null, "fourth_percent": 0}, "nominal_atomic_percent": {"Ba": 4.64, "Ge": 2.79, "O": 69.04, "Ta": 23.53}, "method": "One cell of this glass, which learned potentials quenched from the melt and DFT then relaxed. One cell's values scatter about the glass's. Springs kept the hot anions from pairing. So fast a quench leaves more disorder than a real glass has, and the composition may really crystallise or unmix. VASP then calculated the cells in r²SCAN+rVV10 at one k-point, without spin. A cell counts as relaxed if no force is over 0.15 eV/Å. A learned potential proposes how the ions follow a strain or a field, and directions in which it slides are pinned. That can leave one cell's modulus a fifth too high. The moduli are Voigt's averages, an upper bound. Neighbours are counted within 1.32 times the cation's usual distance to its three nearest anions, and their means are over the cations. The mean bond length averages each kind of bond's median. The formation energy is from the elements' crystals and molecules, whose runs had their own cutoff and k-meshes, with no correction. The electrons' responses are plain r²SCAN's. The spectrum is of independent electrons on a finer mesh, with the empty bands raised by HSE06's shift. Tauc's line is fitted where α is 30,000 to 200,000 per cm, and no gap is given where it ends well below the cells' lowest transitions. The index is at 633 nm, from ε∞ in a finite field, with that spectrum's dispersion.", "check_against_measurements": {"summary": "Against measurements on dense films and bulk glasses of oxides and oxynitrides, this method's mean error, and its root-mean-square error in a change, were: density 1% low and 5% (45 cases); Young's modulus 18% low and 21% (29 cases); index 1% high and 3% (34 cases); dielectric constant κ 3% low and 37% (76 cases); Tauc gap 13% low and 23% (31 cases, and 1 with no value). Over amorphous materials of all sorts, they were 1% high and 2% for 50 bond lengths, and 1% high and 13% for 53 coordination numbers. No formation energy or thermal conductivity was compared.", "properties": {"density": {"bar": "met", "least_change_taken_as_resolved": "12%"}, "Young's modulus": {"bar": "missed, with an error in a change of 21% (23% among films), against a bar of 11% and 64% for predicting no change", "least_change_taken_as_resolved": "26%"}, "refractive index": {"bar": "missed, with an error in a change of 4.1% among films, against a bar of 3.5% and 19% for predicting no change", "least_change_taken_as_resolved": "7%"}, "dielectric constant κ": {"bar": "missed, with an error in a change of 37% (45% among films), against a bar of 15% and 90% for predicting no change", "least_change_taken_as_resolved": "57%"}, "Tauc gap": {"bar": "missed, with an error in a change of 23%, against a bar of 9% and 39% for predicting no change", "least_change_taken_as_resolved": "26%"}, "mean bond length": {"bar": "missed, with an error in a change of 2.7% among films, against a bar of 2% and 22% for predicting no change", "least_change_taken_as_resolved": "4%"}, "mean coordination number": {"bar": "missed, with an error in a change of 13% (15% among films), against a bar of 10% and 69% for predicting no change", "least_change_taken_as_resolved": "17%"}}}, "atoms_in_the_cell": {"Ba": 4, "Ge": 3, "O": 70, "Ta": 24}, "density_g_per_cm3": 7.308, "youngs_modulus_gpa": 80.145, "mean_coordination": 5.871, "mean_bond_length_angstrom": 2.101, "formation_energy_ev_per_atom": -2.973, "bulk_modulus_gpa": 55.031, "shear_modulus_gpa": 31.872, "failures": [], "structure_from_the_learned_potential": {"cubic_cell_side_angstrom": 11.326, "positions_angstrom": {"Ba": [[1.146, 9.732, 8.731], [3.92, 6.119, 2.68], [10.023, 10.921, 4.147], [2.166, 2.788, 6.208]], "Ge": [[9.709, 9.332, 11.247], [4.733, 0.567, 6.041], [7.128, 4.086, 2.54]], "O": [[10.155, 11.006, 0.197], [3.684, 8.575, 4.718], [6.497, 10.412, 3.471], [9.928, 9.172, 9.503], [0.675, 2.928, 8.558], [2.647, 8.416, 1.657], [1.533, 2.333, 0.948], [1.537, 1.07, 10.009], [8.77, 4.012, 9.55], [9.531, 1.462, 7.712], [6.882, 5.602, 11.129], [9.879, 6.138, 0.057], [6.004, 10.867, 6.667], [4.236, 6.205, 11.249], [0.985, 4.458, 10.552], [5.679, 4.155, 1.535], [1.145, 6.233, 1.264], [7.607, 0.685, 11.06], [8.159, 8.955, 0.573], [10.268, 2.04, 10.584], [7.94, 0.758, 5.24], [10.082, 6.027, 5.119], [1.755, 9.255, 6.17], [3.108, 0.096, 5.556], [11.099, 8.471, 0.635], [1.724, 7.375, 10.104], [10.137, 4.318, 7.326], [8.126, 5.553, 2.657], [0.863, 9.5, 3.476], [5.452, 4.638, 9.13], [3.367, 10.666, 2.881], [3.761, 0.63, 0.285], [3.443, 3.757, 11.248], [9.238, 10.22, 6.702], [1.633, 6.902, 3.756], [5.642, 2.528, 10.491], [5.901, 4.774, 3.947], [0.876, 1.568, 4.076], [10.727, 4.048, 3.036], [5.263, 1.403, 4.622], [4.327, 1.619, 7.34], [6.857, 1.926, 7.728], [0.808, 4.94, 5.725], [1.465, 10.745, 0.881], [5.368, 11.083, 9.577], [3.257, 9.337, 10.576], [8.405, 0.529, 2.328], [7.644, 10.456, 8.588], [5.914, 1.301, 1.786], [3.299, 3.26, 8.704], [8.191, 3.226, 1.173], [8.302, 7.115, 9.057], [10.688, 1.55, 1.814], [1.887, 4.165, 3.414], [5.45, 10.084, 0.932], [7.517, 2.795, 3.632], [4.013, 9.266, 7.529], [6.843, 4.404, 6.958], [6.941, 8.438, 7.357], [8.472, 8.585, 3.303], [3.613, 6.912, 8.31], [7.414, 6.609, 5.183], [9.998, 7.698, 6.99], [10.598, 6.952, 2.963], [10.958, 6.133, 8.952], [5.967, 7.719, 2.371], [4.414, 6.558, 5.821], [4.53, 4.013, 6.307], [1.427, 6.945, 7.023], [5.499, 8.294, 9.679]], "Ta": [[7.927, 0.482, 7.084], [5.747, 9.64, 8.371], [0.887, 7.983, 2.187], [5.213, 4.419, 11.019], [0.467, 0.827, 0.255], [3.756, 7.541, 10.047], [3.12, 7.786, 6.584], [3.452, 10.242, 1.012], [8.757, 6.815, 3.856], [2.138, 2.983, 10.062], [5.402, 3.266, 7.795], [10.135, 2.957, 8.653], [5.662, 0.791, 11.17], [0.76, 2.764, 2.716], [2.514, 9.945, 4.472], [8.713, 8.774, 7.92], [0.428, 6.192, 10.799], [5.94, 5.412, 5.663], [0.378, 5.477, 3.969], [6.878, 9.195, 2.077], [6.732, 1.041, 3.448], [8.46, 5.73, 10.229], [11.014, 6.062, 7.048], [8.891, 1.575, 0.781]]}}, "structure_relaxed_by_dft": {"cubic_cell_side_angstrom": 11.228, "positions_angstrom": {"Ba": [[1.189, 9.767, 8.606], [3.889, 6.0, 2.66], [9.952, 10.852, 4.112], [2.199, 2.835, 6.239]], "Ge": [[9.629, 9.192, 11.117], [4.704, 0.646, 6.051], [7.112, 4.042, 2.497]], "O": [[10.041, 10.863, 0.229], [3.705, 8.664, 4.695], [6.325, 10.333, 3.455], [9.882, 9.078, 9.378], [0.677, 2.962, 8.53], [2.711, 8.335, 1.647], [1.52, 2.268, 0.965], [1.513, 1.064, 9.907], [8.655, 3.914, 9.47], [9.54, 1.355, 7.622], [6.83, 5.579, 11.174], [9.755, 6.026, 0.096], [5.951, 10.775, 6.604], [4.149, 6.136, 11.121], [1.018, 4.444, 10.544], [5.634, 4.079, 1.529], [1.158, 6.161, 1.307], [7.527, 0.703, 10.888], [8.074, 8.833, 0.535], [10.171, 1.961, 10.499], [7.844, 0.75, 5.175], [9.975, 5.937, 5.049], [1.67, 9.191, 6.056], [3.056, 0.189, 5.61], [11.023, 8.291, 0.566], [1.68, 7.311, 9.939], [9.992, 4.205, 7.176], [8.066, 5.532, 2.63], [0.858, 9.466, 3.407], [5.594, 4.773, 9.084], [3.29, 10.69, 2.818], [3.691, 0.666, 0.216], [3.439, 3.678, 0.106], [9.142, 10.093, 6.603], [1.654, 6.879, 3.76], [5.561, 2.545, 10.205], [5.888, 4.668, 3.943], [0.902, 1.472, 4.104], [10.632, 3.971, 3.016], [5.191, 1.493, 4.614], [4.335, 1.652, 7.404], [6.896, 1.909, 7.72], [0.796, 4.884, 5.66], [1.423, 10.552, 0.793], [5.296, 10.997, 9.459], [3.226, 9.257, 10.434], [8.27, 0.418, 2.269], [7.572, 10.308, 8.528], [5.842, 1.346, 1.73], [3.33, 3.375, 8.751], [8.15, 3.221, 1.115], [8.201, 7.065, 9.018], [10.585, 1.489, 1.835], [1.893, 4.105, 3.388], [5.411, 10.05, 0.878], [7.531, 2.737, 3.568], [3.899, 9.178, 7.495], [6.865, 4.349, 6.895], [6.829, 8.317, 7.256], [8.398, 8.589, 3.277], [3.624, 6.791, 8.141], [7.326, 6.593, 5.153], [9.882, 7.588, 6.891], [10.521, 6.941, 2.957], [10.803, 5.975, 8.898], [5.913, 7.652, 2.325], [4.284, 6.475, 5.597], [4.518, 4.028, 6.389], [1.38, 6.884, 6.969], [5.47, 8.195, 9.613]], "Ta": [[7.89, 0.434, 7.014], [5.668, 9.526, 8.287], [0.928, 7.948, 2.184], [5.162, 4.411, 10.928], [0.439, 0.792, 0.239], [3.701, 7.454, 9.881], [3.058, 7.709, 6.455], [3.413, 10.161, 0.971], [8.662, 6.8, 3.834], [2.154, 2.978, 10.075], [5.475, 3.271, 7.869], [10.037, 2.911, 8.548], [5.588, 0.822, 11.025], [0.773, 2.683, 2.74], [2.488, 9.992, 4.445], [8.611, 8.648, 7.846], [0.396, 6.177, 10.745], [5.876, 5.349, 5.638], [0.371, 5.432, 3.9], [6.817, 9.139, 2.052], [6.629, 1.031, 3.417], [8.343, 5.636, 10.163], [10.89, 5.963, 6.983], [8.796, 1.53, 0.768]]}}, "run_times": ["melt and quench on the learned potential PET-MAD-S 1.6 (with VASP's single points, to correct its pressure), 5 runs (100 to 103 atoms): 4,989 to 7,656 s each on 4 vCPUs (Intel Xeon).", "r²SCAN+rVV10 relaxation in VASP, 6 runs (100 to 103 atoms): 1,095 to 6,053 s each on 16 vCPUs (AMD EPYC, Intel Xeon).", "r²SCAN response to a field in VASP, 4 runs (100 to 103 atoms): 1,426 to 3,027 s each on 16 vCPUs (AMD EPYC, Intel Xeon).", "r²SCAN+rVV10 force constants in VASP, 4 runs (100 to 103 atoms): 1,300 to 1,913 s each on 16 vCPUs (AMD EPYC).", "r²SCAN+rVV10 elastic constants in VASP, 6 runs (100 to 103 atoms): 1,489 to 3,212 s each on 16 vCPUs (AMD EPYC).", "HSE06 levels in VASP, 4 runs (100 to 103 atoms): 295 to 582 s each on 16 vCPUs (AMD EPYC, Intel Xeon).", "r²SCAN optical spectrum in VASP, 4 runs (100 to 103 atoms): 852 to 1,301 s each on 16 vCPUs (AMD EPYC, Intel Xeon).", "melt and quench on the learned potential PET-MAD-S 1.6 (101 atoms): 4,493 s on 4 vCPUs (Intel Xeon)."]}